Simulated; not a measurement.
{"material": "amorphous Si₄₈Ba₂₉Nb₂₃ oxide", "family": "optical oxide films and glasses", "design": {"base": "Si", "second": "Nb", "second_percent": 23, "third": "Ba", "third_percent": 29, "fourth": null, "fourth_percent": 0}, "nominal_atomic_percent": {"Ba": 10.27, "Nb": 8.14, "O": 64.6, "Si": 16.99}, "method": "The learned potential PET-MAD-S 1.6 cooled 6 melts of about 99 atoms (starting temperature 3900 to 4500 K) at 86 to 99 K/ps, with its pressure corrected to DFT's, to 45% of their starting temperature, and then to 300 K in a few ps. r²SCAN+rVV10 then relaxed each glass's atoms and volume at 0 K. Springs kept the hot anions from pairing. So fast a quench leaves more disorder than a real glass has, and the composition may really crystallise or unmix. VASP then calculated the cells in r²SCAN+rVV10 at one k-point, without spin. A cell counts as relaxed if no force is over 0.15 eV/Å. A learned potential proposes how the ions follow a strain or a field, and directions in which it slides are pinned. That can leave one cell's modulus a fifth too high. The moduli are Voigt's averages, an upper bound. Neighbours are counted within 1.32 times the cation's usual distance to its three nearest anions, and their means are over the cations. The mean bond length averages each kind of bond's median. The formation energy is from the elements' crystals and molecules, whose runs had their own cutoff and k-meshes, with no correction. The electrons' responses are plain r²SCAN's. The spectrum is of independent electrons on a finer mesh, with the empty bands raised by HSE06's shift. Tauc's line is fitted where α is 30,000 to 200,000 per cm, and no gap is given where it ends well below the cells' lowest transitions. The index is at 633 nm, from ε∞ in a finite field, with that spectrum's dispersion.", "check_against_measurements": {"summary": "Against measurements on dense films and bulk glasses of oxides and oxynitrides, this method's mean error, and its root-mean-square error in a change, were: density 1% low and 5% (45 cases); Young's modulus 18% low and 21% (29 cases); index 1% high and 3% (34 cases); dielectric constant κ 3% low and 37% (76 cases); Tauc gap 13% low and 23% (31 cases, and 1 with no value). Over amorphous materials of all sorts, they were 1% high and 2% for 50 bond lengths, and 1% high and 13% for 53 coordination numbers. No formation energy or thermal conductivity was compared.", "properties": {"density": {"bar": "met", "least_change_taken_as_resolved": "12%"}, "Young's modulus": {"bar": "missed, with an error in a change of 21% (23% among films), against a bar of 11% and 64% for predicting no change", "least_change_taken_as_resolved": "26%"}, "refractive index": {"bar": "missed, with an error in a change of 4.1% among films, against a bar of 3.5% and 19% for predicting no change", "least_change_taken_as_resolved": "7%"}, "dielectric constant κ": {"bar": "missed, with an error in a change of 37% (45% among films), against a bar of 15% and 90% for predicting no change", "least_change_taken_as_resolved": "57%"}, "Tauc gap": {"bar": "missed, with an error in a change of 23%, against a bar of 9% and 39% for predicting no change", "least_change_taken_as_resolved": "26%"}, "mean bond length": {"bar": "missed, with an error in a change of 2.7% among films, against a bar of 2% and 22% for predicting no change", "least_change_taken_as_resolved": "4%"}, "mean coordination number": {"bar": "missed, with an error in a change of 13% (15% among films), against a bar of 10% and 69% for predicting no change", "least_change_taken_as_resolved": "17%"}}}, "density_g_per_cm3": {"mean": 3.917, "standard_error": 0.046, "cells": 6}, "youngs_modulus_gpa": {"mean": 55.163, "standard_error": 2.555, "cells": 6}, "refractive_index": {"mean": 1.721, "standard_error": 0.006, "cells": 4}, "static_dielectric_constant": {"mean": 9.855, "standard_error": 0.534, "cells": 4}, "tauc_gap_ev": {"mean": 4.726, "standard_error": 0.113, "cells": 4}, "mean_coordination": {"mean": 5.395, "standard_error": 0.063, "cells": 6}, "mean_bond_length_angstrom": {"mean": 2.197, "standard_error": 0.014, "cells": 6}, "formation_energy_ev_per_atom": {"mean": -3.079, "standard_error": 0.003, "cells": 6}, "reuss_lower_bound_on_youngs_modulus_gpa": 43.659, "neighbours": {"Ba": {"O": {"number": 7.656, "median_distance_angstrom": 2.81}}, "Nb": {"O": {"number": 5.417, "median_distance_angstrom": 1.976}}, "O": {"Ba": {"number": 1.219, "median_distance_angstrom": 2.81}, "Nb": {"number": 0.679, "median_distance_angstrom": 1.976}, "Si": {"number": 1.06, "median_distance_angstrom": 1.633}}, "Si": {"O": {"number": 4.02, "median_distance_angstrom": 1.633}}}, "spectrum": {"note": "Near and below the gap it includes the defect states that so fast a quench leaves.", "photon_energy_ev": [3.7, 4.2, 4.7, 5.2, 5.7, 6.2, 6.7, 7.2, 7.7], "epsilon_2": [0.0, 0.0, 0.003, 0.132, 0.567, 1.003, 1.709, 1.897, 1.919]}, "notes_on_the_results": {"remarks": ["HSE06's highest filled and lowest empty levels at Γ, which may be a defect's, lie 4.86, 4.61, 4.72, 4.76 eV apart in the cells. It puts the six levels on each side of the gap 1.17 eV further apart, on average, than r²SCAN does.", "Tauc's line is fitted to the cells' mean r²SCAN spectrum of independent electrons, raised by that much, where α is 30,000 to 200,000 cm⁻¹. α first reaches 10,000 cm⁻¹ at 5.05 eV and 100,000 cm⁻¹ at 5.90 eV.", "The cells' own indices are 1.714, 1.709, 1.721, 1.738, and those cells' mean density is 3.864 g/cm³."]}, "run_times": ["melt and quench on the learned potential PET-MAD-S 1.6 (with VASP's single points, to correct its pressure), 6 runs (96 to 101 atoms): 7,395 to 8,312 s each on 4 vCPUs (AMD EPYC).", "r²SCAN+rVV10 relaxation in VASP, 6 runs (96 to 101 atoms): 372 to 4,023 s each on 16 vCPUs (AMD EPYC, Intel Xeon).", "r²SCAN response to a field in VASP, 4 runs (99 to 101 atoms): 1,097 to 2,994 s each on 16 vCPUs (AMD EPYC, Intel Xeon).", "r²SCAN response to a field in VASP (again, by damped steps, as the Born charges had missed their sum rule) (99 atoms): 2,328 s on 16 vCPUs (Intel Xeon).", "r²SCAN+rVV10 force constants in VASP, 4 runs (99 to 101 atoms): 609 to 949 s each on 16 vCPUs (AMD EPYC, Intel Xeon).", "r²SCAN+rVV10 elastic constants in VASP, 6 runs (96 to 101 atoms): 736 to 2,060 s each on 16 vCPUs (AMD EPYC, Intel Xeon).", "HSE06 levels in VASP, 4 runs (99 to 101 atoms): 222 to 356 s each on 16 vCPUs (AMD EPYC, Intel Xeon).", "r²SCAN optical spectrum in VASP, 4 runs (99 to 101 atoms): 771 to 1,338 s each on 16 vCPUs (AMD EPYC, Intel Xeon)."]}